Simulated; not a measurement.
{"formula": "YRu2", "space_group": "Fd-3m", "property": "optical response and colour of a metal", "method": {"name": "r²SCAN", "program": "dft", "known_error": "In our tests on 21 metals, its reflectance near 633 nm missed the measured one by 4 percentage points in the median, but by 19 to 28 in copper, TiN and AuAl₂, and in an earlier test by 38 in VN."}, "notes": ["The spectrum is that of independent particles, without local fields or spin–orbit coupling. The free electrons' damping isn't calculated, but taken as 0.1 eV. The transitions between bands are smeared by 0.1 eV, and their lifetimes, which would smooth peaks and dips, are left out.", "A reflectance is a flat surface's at normal incidence, and the colour is that of its mirror reflection in daylight. They and ε are means over polarisations. The film is free-standing and has that mean ε, and the sunlight is AM1.5G. The sphere is far smaller than the wavelength, and a value for a range is a mean over photon energy.", "These are the figures of the magnetic order that is given, and can change much with that order. The plasma energy and colour can be far off if the moments are false.", "The lowest plasmon is taken as the first energy at which ε₁ rises through zero with an ε₂ under 2, or under 5 if that zero is sharp. The strongest peak of energy loss can lie far higher. Over 8 eV ε₁ often grazes zero, so the plasmon can be many eV wide, and another zero could have counted. Its energy hasn't been tested against measurement."], "caution": "The crystal's structure or ground state is in some doubt; see the notes after the results.", "structure": {"origin_choice": 2, "cell": {"a": 7.511}, "sites": [["Y", "8a", 0.125, 0.125, 0.125], ["Ru", "16d", 0.5, 0.5, 0.5]], "relaxed_in": "r²SCAN", "starting_structure": "a calculated one from the Open Quantum Materials Database"}, "values": {"unscreened_plasma_energy_of_free_electrons_eV": 4.02, "lowest_plasmon_eV": 10.25, "interband_onset_eV": null, "reflectance_percent": {"450 nm": 72, "550 nm": 71, "633 nm": 76, "650 nm": 75}, "permittivity_at_633_nm": {"ε1": -25, "ε2": 43}, "interband_ε2": {"0.5 eV": 76, "0.75 eV": 65, "1 eV": 55, "1.25 eV": 48, "1.5 eV": 61, "2 eV": 39, "3 eV": 12, "5 eV": 7.6}, "plasmonic_quality_−ε1/ε2_at_633_nm": 0.58, "colour_CIELAB": {"L*": 88, "a*": 1, "b*": 1, "C*": 2}, "sunlight_absorbed_by_an_opaque_piece_percent": 30, "daylight_through_a_10_nm_film_percent": 11, "absorption_of_a_small_sphere_in_water_um2_per_um3": {"400 to 700 nm": 9.8, "700 to 1350 nm": 2.3}, "mean_interband_ε2_from_800_to_2500_nm": 59}, "ground_state": {"method": "r²SCAN", "program": "dft", "energy_above_hull_meV_per_atom": 27, "magnetic_order": "ferromagnetic", "kind_of_order_is_decided_in_this_method": false}, "notes_on_the_results": {"notes": ["The mean ε₁ first rises through zero at 0.60 eV, but with an ε₂ of 79 that is too damped to count as a plasmon. The lowest zero that is sharp, or has little loss, is the plasmon at 10.25 eV.", "Up to 8 eV, the mean ε₂ of the transitions between bands has a local peak of 69 at 1.6 eV. It is already over 1 at 0.3 eV, the lowest energy that is looked at, so no onset is given. A clear window, in which it stays under 1 just above the plasmon, is looked for only where the plasmon lies under 5 eV.", "The absorption of a small sphere of it in water has no strong, clear peak between 0.5 and 5 eV, but rises to 69 μm² per μm³ by 5 eV. The sphere's plasmon needs ε₁ near −3.5 and a small ε₂.", "The remaining notes are on the crystal's structure and ground state.", "The crystal lies 27 meV per atom above another structure of this formula, one from the Materials Project in space group P6_3/mmc.", "The magnetic order is undecided, since the lowest states are too close to rank with confidence. DFT often gives a metal weak moments that the real one lacks, so this one's may not be real."]}, "run_times": {"this_property": ["r²SCAN single point with independent-particle optics (6 atoms, 1,024 k-points, 108 bands, k·p interpolation between the k-points, spin-polarised): 68 s on 4 vCPUs (AMD EPYC)."]}}